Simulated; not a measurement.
{"formula": "In2SiO5", "space_group": "Pnnm", "property": "lattice thermal conductivity", "of": {"temperature_K": 300}, "method": {"name": "the phonons' Boltzmann equation with three-phonon, four-phonon and isotope scattering, and wave-like tunnelling between branches, on forces from r²SCAN", "program": "The DFT code, phono3py 4.13 and FourPhonon 1.3, with our own scripts for the force constants", "known_error": "In our test of r²SCAN near 300 K on 44 crystals that are bonded in three dimensions, it lay typically 13% above single crystals' measured values and 50% above polycrystals', and one in ten was off by a factor of 2."}, "notes": ["The crystal is taken as perfectly ordered, and any mixing of its elements on one kind of site, as in a solid solution, would usually lower the conductivity, and greatly if their masses differ widely.", "The conductivity is a mean over directions, for the perfect lattice as it is at 0 K, whether or not that survives to this temperature.", "The force constants were fitted to the forces in 46 randomly displaced supercells, with Born charges found by perturbation theory with r²SCAN.", "The strongest bonds set the cubic forces' share, which says little of a loosely held atom.", "The carriers' medians are weighted by the heat that each mode carries, and that of the free path needn't be the product of the other two. These medians follow whichever modes still carry the heat, so more scattering can raise them.", "Branches are counted from the lowest at each wavevector.", "The phonons' mesh has 175 wavevectors, and a listed mode's share of the heat is that of all its equivalent wavevectors together. The modes nearest Γ also stand for the longer waves that the mesh misses, so their shares, and those of the lowest frequencies, depend on the mesh.", "Tunnelling between branches is in the conductivity, and is left out of the shares of the heat and of the medians.", "The grains' walls are taken to scatter every phonon. The values by axis within one grain have the bulk crystal's tunnelling.", "An element's sites are numbered in the order in which the structure lists them.", "Wavevectors q are in the reciprocal axes of the conventional cell.", "The remaining notes are on the crystal's structure and ground state.", "The gap in r²SCAN is typically 20 to 30% too narrow, by our tests."], "structure": {"cell": {"a": 8.48, "b": 8.612, "c": 6.267}, "sites": [["In", "4e", 0, 0, 0.2425], ["In", "4g", 0.1418, 0.3613, 0], ["Si", "4g", 0.2435, 0.7426, 0], ["O", "4g", 0.0963, 0.1316, 0], ["O", "4g", 0.1103, 0.6046, 0], ["O", "4g", 0.4111, 0.643, 0], ["O", "8h", 0.2243, 0.8506, 0.2143]], "relaxed_in": "r²SCAN", "starting_structure": "a calculated one from the Alexandria database"}, "values": {"conductivity_W_per_m_K": 6.4, "conductivity_by_axis_W_per_m_K": {"a": 4.7, "b": 7.1, "c": 7.3}, "isotopically_pure_conductivity_W_per_m_K": 6.4, "conductivity_in_100_nm_grains_W_per_m_K": 3.8, "conductivity_by_axis_within_one_100_nm_grain_W_per_m_K": {"a": 2.9, "b": 4.2, "c": 4.3}, "frequency_below_which_heat_is_carried_in_100_nm_grains_cm-1": {"50%": 68, "90%": 174}, "percent_of_heat_by_the_lowest_three_branches_in_100_nm_grains": 54, "lattice_thermal_diffusivity_mm2_per_s": 3.1, "isochoric_heat_capacity_MJ_per_m3_K": 2.06, "heat_carriers": {"median_free_path_nm": 62, "median_speed_km_per_s": 2.7, "median_lifetime_ps": 18, "percent_of_heat_capacity_that_carries_half_the_heat": 0.68}, "frequency_below_which_heat_is_carried_cm-1": {"50%": 55, "90%": 142}, "percent_of_heat_by_frequency_cm-1": {"0 to 40": 31, "40 to 60": 25, "60 to 80": 18, "80 to 100": 5, "100 to 120": 5, "120 to 140": 5, "140 to 160": 3, "160 to 180": 2, "180 to 200": 1, "over 200": 5}, "percent_of_heat_by_branch": {"1": 27, "2": 25, "3": 18, "4": 4, "5": 1, "6": 1, "7 to 96": 24}, "modes_that_carry_the_most_heat": [{"branch": 3, "at": "q = (0, 0, 1/7)", "equivalent_wavevectors": 2, "frequency_cm-1": 50, "speed_km_per_s": 6.3, "lifetime_ps": 39, "percent_of_heat": 4.8}, {"branch": 2, "at": "q = (0, 0, 1/7)", "equivalent_wavevectors": 2, "frequency_cm-1": 23, "speed_km_per_s": 2.9, "lifetime_ps": 140, "percent_of_heat": 3.9}, {"branch": 1, "at": "q = (0, 1/5, 0)", "equivalent_wavevectors": 2, "frequency_cm-1": 23, "speed_km_per_s": 2.9, "lifetime_ps": 140, "percent_of_heat": 3.9}, {"branch": 2, "at": "q = (0, 1/5, 1/7)", "equivalent_wavevectors": 4, "frequency_cm-1": 37, "speed_km_per_s": 3.3, "lifetime_ps": 55, "percent_of_heat": 3.1}, {"branch": 2, "at": "q = (1/5, 1/5, 1/7)", "equivalent_wavevectors": 8, "frequency_cm-1": 45, "speed_km_per_s": 3.2, "lifetime_ps": 28, "percent_of_heat": 2.7}, {"branch": 3, "at": "q = (0, 1/5, 0)", "equivalent_wavevectors": 2, "frequency_cm-1": 50, "speed_km_per_s": 6.2, "lifetime_ps": 22, "percent_of_heat": 2.6}, {"branch": 1, "at": "q = (1/5, 1/5, 1/7)", "equivalent_wavevectors": 8, "frequency_cm-1": 37, "speed_km_per_s": 2.7, "lifetime_ps": 38, "percent_of_heat": 2.6}, {"branch": 3, "at": "q = (0, 1/5, 1/7)", "equivalent_wavevectors": 4, "frequency_cm-1": 68, "speed_km_per_s": 5.8, "lifetime_ps": 14, "percent_of_heat": 2.6}], "heat_capacity_weighted_anharmonic_linewidth_percent_of_frequency": 1.6, "cubic_forces_at_classical_thermal_displacements_percent_of_harmonic": 15, "four_phonon_percent_of_heat_carrying_phonons_scattering": 7, "tunnelling_percent_of_conductivity": 4}, "ground_state": {"method": "r²SCAN", "program": "dft", "energy_above_hull_meV_per_atom": 71, "magnetic_order": "none"}, "notes_on_the_results": {"notes": ["The conductivity would be 8% higher without four-phonon scattering, and unchanged in the relaxation-time approximation.", "Our own correction for the longest sound waves, which phono3py's mesh samples poorly, gives 17% of the conductivity.", "Tunnelling isn't calculated again for the mean values without four-phonon scattering, with one isotope of each element and in grains, but is held at 0.28 W/(m K).", "By the fitted force constants, the lowest optical mode at Γ is 71 cm⁻¹, with 79% of its kinetic energy on In (51% on In2 and 29% on In1) and 16% on O; and the lowest mode of the waves that double the cell, at q = (1/2, 0, 0), is 51 cm⁻¹, moving the atoms mostly along c, with 69% of its kinetic energy on In (42% on In2 and 28% on In1) and 23% on O.", "A separate calculation of its harmonic spectrum, by frozen waves, found no imaginary mode at its own wavevectors."]}, "run_times": {"this_property": ["Drawing of randomly displaced supercells: 3 s on 4 vCPUs (Intel Xeon).", "r²SCAN single point, 50 runs: from 9 s (96 atoms, 2 k-points) to 40 s (160 atoms, 4 k-points) on 16 vCPUs (AMD EPYC), summing to 18 min.", "r²SCAN DFPT permittivity and Born charges with their ground state (32 atoms, 54 k-points, further k-points of its own for the field's response): 61 s on 16 vCPUs (AMD EPYC).", "phono3py and FourPhonon, phonon Boltzmann transport with three-phonon scattering and randomly sampled four-phonon processes, after a fit of force constants to given forces (32 atoms, 175 three-phonon q-points): 7.5 min on 16 vCPUs (Intel Xeon).", "Together these used 7.0 vCPU-hours."]}}